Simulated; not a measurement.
{"formula": "Pt3Sn4", "space_group": "R-3m", "property": "relaxed structure and formation energy", "method": {"name": "r²SCAN", "program": "our DFT code", "known_error": "On alloys and other crystals with few anions or none in our tests, it missed measured formation enthalpies by 0.05 eV per atom and volumes by 1.5% on average. Its competing phases and elements may have used one too. Put on one zero, their energies agreed within 0.13 meV per atom in nine of ten, but about one magnetic run in fifty ended in another state."}, "notes": ["A learned potential took the relaxation's first steps, and DFT finished it. No distortion of lower symmetry was looked for, except any that an order of spins or orbitals brings, so the crystal may be unstable against one.", "The values with spin–orbit coupling rest on a further run, with no atom moved. All the others leave it out. In our tests on six compounds, our DFT code and VASP differed by 0.01 eV per atom on average in the coupling's effect on the formation energy.", "The hull is built from a list of measured and predicted phases of these elements, in the same method. Most of those were relaxed by a learned potential and then loosely by DFT, which in a few left the potential's cell as it was.", "In our tests the cohesive energies of 22 transition metals missed by 0.4 eV per atom on average, and a compound carries its elements' errors in proportion.", "The states at the Fermi level are averaged over about 0.1 eV.", "A label such as Pt1 counts that element's sites, in the structure's order.", "The formation energy is relative to fcc Pt and grey Sn.", "r²SCAN puts grey tin, the reference for Sn, about 0.1 eV per atom too far below white tin, the metal (against the real difference in Mehl et al., arXiv:2010.07168). So a metal's formation energy can be about 0.1 eV too high for each Sn atom, as our fit to measured intermetallics also finds, with a wide scatter. That changes its energy above the hull only where elemental Sn is a competing phase."], "structure": {"cell": {"a": 4.296, "c": 27.932}, "sites": [["Pt", "3a", 0, 0, 0], ["Pt", "6c", 0, 0, 0.0985], ["Sn", "6c", 0, 0, 0.1999], ["Sn", "6c", 0, 0, 0.3799]], "relaxed_in": "r²SCAN", "before_relaxation": {"source": "a calculated one from the Alexandria database", "space_group": "R-3m", "cell": {"a": 4.339, "c": 28.154}, "sites": [["Pt", "3a", 0, 0, 0], ["Pt", "6c", 0, 0, 0.0985], ["Sn", "6c", 0, 0, 0.2002], ["Sn", "6c", 0, 0, 0.3797]]}}, "values": {"formation_energy_eV_per_atom": -0.525, "energy_above_hull_meV_per_atom": 14, "cohesive_energy_eV_per_atom": 4.82, "band_gap_eV": 0.0, "states_at_fermi_level_per_eV_per_atom": 0.31, "unenhanced_sommerfeld_coefficient_mJ_per_K2_per_mol_of_atoms": 0.73, "density_g_per_cm3": 11.83, "volume_Å3_per_atom": 21.26, "magnetic_order": "none", "formation_energy_with_spin_orbit_eV_per_atom": -0.496, "band_gap_with_spin_orbit_eV": 0.0, "states_at_fermi_level_with_spin_orbit_per_eV_per_atom": 0.32, "dimensions_of_bonding": 3, "is_polar": false, "nearest_neighbours_Å": {"Pt–Sn": 2.66, "Pt–Pt": 2.75}, "neighbours": {"Pt1": "2 Pt at 2.75 Å and 6 Sn at 2.80 Å", "Pt2": "7 Sn (3 at 2.66, 1 at 2.83 and 3 at 2.87 Å) and 1 Pt at 2.75 Å", "Sn1": "4 Pt (3 at 2.66 and 1 at 2.83 Å) and 6 Sn (3 at 3.10 and 3 at 3.47 Å)", "Sn2": "6 Pt (3 at 2.80 and 3 at 2.87 Å) and 3 Sn at 3.47 Å"}, "lowest_mixture_of_other_formulas": [{"formula": "Pt2Sn3", "space_group": "P6_3/mmc", "share_of_atoms": 0.714, "formation_energy_eV_per_atom": -0.511, "structure_is_from": "the Materials Project"}, {"formula": "PtSn", "space_group": "P6_3/mmc", "share_of_atoms": 0.286, "formation_energy_eV_per_atom": -0.607, "structure_is_from": "the Materials Project"}], "energy_above_that_mixture_meV_per_atom": 14}, "notes_on_the_results": {"notes": ["Another structure of this formula, one built by analogy with a form of Ni₃Sn₄, in space group C2/m, lies 55 meV per atom above the crystal.", "The relaxed crystal is itself among the listed phases, one from Alexandria.", "No lower state came from starting with parallel spins."]}, "run_times": {"relaxation_and_ground_state": ["The learned potential PET-MAD, first guess at the structure, which DFT may not use (7 atoms): 12 s on 4 vCPUs (AMD EPYC).", "Our DFT code, r²SCAN single point, 5 runs (7 atoms): from 7 s (81 k-points, spin-polarised) to 14 s (722 k-points) on 4 vCPUs (AMD EPYC), summing to 49 s.", "Our DFT code, r²SCAN relaxation (7 atoms, 338 k-points, 5 steps): 10 s on 16 vCPUs (AMD EPYC).", "Our DFT code, r²SCAN single point with band energies (7 atoms, 392 k-points, bands at 156 k-points): 16 s on 4 vCPUs (AMD EPYC).", "Our DFT code, r²SCAN single point with density of states (7 atoms, 196 k-points, 1,568-point k-mesh for the density of states): 15 s on 4 vCPUs (AMD EPYC).", "Our DFT code, r²SCAN+SOC single point with density of states (7 atoms, 196 k-points, 1,568-point k-mesh for the density of states): 17 s on 16 vCPUs (AMD EPYC).", "Together these used 13 vCPU-minutes."]}}